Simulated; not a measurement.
{"formula": "Ti8Mo2Ir", "space_group": "C2/m", "property": "relaxed structure and formation energy", "method": {"name": "r²SCAN", "program": "dft", "known_error": "On alloys and other crystals with few anions or none in our tests, it missed measured formation enthalpies by 0.05 eV per atom and volumes by 1.5% on average. Its competing phases and elements may have used any of our builds. Put on one zero, their energies agreed within 0.13 meV per atom in nine of ten, but about one magnetic run in fifty ended in another state."}, "notes": ["A learned potential took the relaxation's first steps, and DFT finished it. No distortion of lower symmetry was looked for, except any that an order of spins or orbitals brings, so the crystal may be unstable against one.", "The values with spin–orbit coupling rest on a further run, with no atom moved. All the others leave it out.", "The hull is built from a list of measured and predicted phases of these elements, in the same method. Most of those were relaxed by a learned potential and then loosely by DFT, which in a few left the potential's cell as it was.", "In our tests the cohesive energies of 22 transition metals missed by 0.4 eV per atom on average, and a compound carries its elements' errors in proportion.", "The states at the Fermi level are averaged over about 0.1 eV.", "A label such as Ti1 counts that element's sites, in the structure's order.", "The formation energy is relative to ω-Ti (lower in r²SCAN than its usual form), bcc Mo and fcc Ir.", "Our list of phases has no other structure of this formula, so none was compared."], "values": {"formation_energy_eV_per_atom": -0.259, "energy_above_hull_meV_per_atom": 24, "cohesive_energy_eV_per_atom": 5.34, "band_gap_eV": 0.0, "states_at_fermi_level_per_eV_per_atom": 0.99, "unenhanced_sommerfeld_coefficient_mJ_per_K2_per_mol_of_atoms": 2.34, "density_g_per_cm3": 7.17, "volume_Å3_per_atom": 16.14, "magnetic_order": "none", "formation_energy_with_spin_orbit_eV_per_atom": -0.259, "band_gap_with_spin_orbit_eV": 0.0, "states_at_fermi_level_with_spin_orbit_per_eV_per_atom": 0.99, "dimensions_of_bonding": 3, "is_polar": false, "nearest_neighbours_Å": {"Ti–Mo": 2.5, "Ti–Ir": 2.57}, "neighbours": {"Ti1": "2 Ir at 2.57 and 3.26 Å, 9 Ti at 2.66 to 3.13 Å and 3 Mo (1 at 2.79 and 2 at 3.30 Å)", "Ti2": "4 Mo (1 at 2.55, 2 at 2.83 and 1 at 3.35 Å), 1 Ir at 2.71 Å and 9 Ti at 2.83 to 3.18 Å", "Ti3": "4 Mo (1 at 2.50, 2 at 3.03 and 1 at 3.35 Å), 8 Ti at 2.66 to 3.03 Å and 2 Ir at 3.32 Å", "Ti4": "2 Ir at 2.76 Å, 1 Mo at 2.79 Å and 11 Ti at 2.79 to 3.17 Å", "Mo": "12 Ti at 2.50 to 3.35 Å and 2 Mo at 2.83 Å", "Ir": "14 Ti (8 at 2.57 to 2.76 and 6 at 3.26 to 3.32 Å)"}, "lowest_mixture_of_other_formulas": [{"formula": "Ti6MoIr", "space_group": "Pmmn", "share_of_atoms": 0.727, "formation_energy_eV_per_atom": -0.357, "structure_is_from": "our own calculations"}, {"formula": "Ti2Mo", "space_group": "C2/m", "share_of_atoms": 0.273, "formation_energy_eV_per_atom": -0.087, "structure_is_by_analogy": true}], "energy_above_that_mixture_meV_per_atom": 24}, "structure": {"cell": {"a": 14.918, "b": 4.562, "c": 5.221, "beta": 91.77}, "sites": [["Ti", "4i", 0.0863, 0, 0.4347], ["Ti", "4i", 0.1791, 0, 0.9307], ["Ti", "4i", 0.358, 0, 0.7681], ["Ti", "4i", 0.4537, 0, 0.2635], ["Mo", "4i", 0.2703, 0, 0.3519], ["Ir", "2a", 0, 0, 0]], "relaxed_in": "r²SCAN", "before_relaxation": {"source": "a calculated one from the Alexandria database", "space_group": "C2/m", "cell": {"a": 14.936, "b": 4.571, "c": 5.229, "beta": 91.41}, "sites": [["Ti", "4i", 0.0868, 0, 0.4352], ["Ti", "4i", 0.1794, 0, 0.9281], ["Ti", "4i", 0.359, 0, 0.7729], ["Ti", "4i", 0.4534, 0, 0.2643], ["Mo", "4i", 0.2706, 0, 0.3534], ["Ir", "2a", 0, 0, 0]]}}, "notes_on_the_results": {"notes": ["The relaxed crystal is itself among the listed phases, one from Alexandria.", "No lower state came from starting with parallel or opposed spins. The first, coarse run had moments, which died in the relaxation."]}, "run_times": {"relaxation_and_ground_state": ["The learned potential PET-MAD, first guess at the structure, which DFT may not use (11 atoms): 17 s on 4 vCPUs (AMD EPYC).", "r²SCAN single point, 4 runs (11 atoms): from 13 s (240 k-points, light settings) to 32 s (60 k-points, spin-polarised) on 4 vCPUs (AMD EPYC), summing to 75 s.", "r²SCAN single point, 18 runs: from 9 s (11 atoms, 540 k-points) to 72 s (22 atoms, 144 k-points, spin-polarised, light settings) on 16 vCPUs (AMD EPYC), summing to 6.2 min.", "r²SCAN relaxation, 2 runs (11 atoms, 216 k-points, spin-polarised, 8 steps): 36 to 37 s each on 16 vCPUs (AMD EPYC).", "r²SCAN single point with band energies (11 atoms, 240 k-points, bands at 356 k-points): 20 s on 16 vCPUs (AMD EPYC).", "r²SCAN single point with density of states (11 atoms, 120 k-points, 960-point k-mesh for the density of states): 12 s on 16 vCPUs (AMD EPYC).", "r²SCAN+SOC single point with density of states (11 atoms, 120 k-points, 960-point k-mesh for the density of states): 44 s on 16 vCPUs (AMD EPYC).", "Together these used 2.4 vCPU-hours."]}}